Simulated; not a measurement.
{"material": "amorphous Ge₄₄As₈Se₂₄Te₂₄", "nominal_atomic_percent": {"As": 8.0, "Ge": 44.0, "Se": 24.0, "Te": 24.0}, "how_its_cells_were_made": "A learned potential (a NEP) cooled 6 melts of about 100 atoms (starting temperature 1200 K) at 0.7 K/ps, under 0.3 GPa, and another, PET-MAD, annealed them. VASP, in r²SCAN+rVV10 without spin, then relaxed each glass's atoms and volume at 0 K. The melts were cooled under a load, which was chosen to bring six trial glasses near their measured densities. So fast a quench leaves more disorder than a real glass has, and the composition may really crystallise or unmix.", "cells": 6, "density": {"method": "The volume that VASP's r²SCAN+rVV10 gave after the learned potential's quench.", "known_error": "It was about 4% under the measured density in 32 chalcogenide glasses and films.", "g_per_cm3": 5.07}, "thermal_conductivity": {"method": "Calculated by the harmonic theory of Allen and Feldman, in r²SCAN+rVV10 without spin, by our plane-wave PAW DFT code. That relaxed each cell's atoms again at its volume, to 0.003 eV/Å, and found its force constants by perturbation theory, at 300 eV and Γ. They were interpolated to 4×4×4 wavevectors, with the long-ranged forces of the Born charges. Those forces are left out in cells 3, 4, 5 and 6, where the filled and empty levels at that k-point, which may be a defect's, lie within 0.5 eV, and the levels there are smeared by 0.05 eV. A mode's diffusivity sums its couplings to the others by the heat flux, and we gave that sum's delta function a Gaussian's standard deviation of 0.37 to 0.38 meV, which is four spacings of the lower half of the modes. The modes have Bose–Einstein statistics, and the structure is frozen at every temperature. Anharmonicity, the long free paths of sound waves, any electrons' heat and a film's interfaces are left out.", "known_error": "It usually reads low, and it failed its check on changes. For about 35 chalcogenide glasses and films at room temperature, it gave a median of about 0.75 of the measured value, and 0.6 to 1.15 for eight in ten. Most bulk selenides read about 0.7, as did Ge₂Sb₂Te₅, the best-measured film, while one laboratory's films and two Te-rich glasses mostly read high. It followed the changes among bulk Ge–Ga–Se glasses, but among like tellurides it did worse than assuming none. Other temperatures are unchecked, and many such glasses soften or crystallise below 600 K.", "numerical_tests": "In tests on about ten chalcogenide cells, another k-point moved the value at 300 K by up to 4%, and the recommended 500 eV by about 1% at most. Leaving out the Born charges' forces lowered it by 2 to 6%. VASP's force constants, with our own sum, gave 7% more in one cell. Twice the atoms moved GeSe₂'s by −1 ± 3%.", "cautions": ["Some of these results are doubtful; see the notes after them."], "at_300_k_w_per_m_k": 0.175, "its_standard_error_over_the_cells": 0.004, "by_cell_at_300_k_w_per_m_k": {"1": 0.165, "2": 0.173, "3": 0.168, "4": 0.194, "5": 0.171, "6": 0.179}, "thermal_diffusivity_at_300_k_mm2_per_s": 0.126, "by_temperature_w_per_m_k": {"100 K": 0.159, "150 K": 0.168, "200 K": 0.172, "250 K": 0.174, "300 K": 0.175, "400 K": 0.176, "500 K": 0.177, "600 K": 0.177}, "notes_on_the_results": {"cautions": ["In cell 3, some interpolated modes away from Γ are imaginary, and are left out.", "In cell 3, halving or doubling the Gaussian changes the value at 100 K by 11%."]}}, "minimum_thermal_conductivity": {"method": "Cahill and Pohl's formula, for comparison, with the speeds of sound from Voigt's averages of VASP's r²SCAN+rVV10 elastic constants. For those a learned potential proposed how the ions follow a strain.", "known_error": "It reads high. For about 35 chalcogenides, the value at 300 K was a median 1.3 times the measured one, and 1.1 to 2.1 for eight in ten. Such cells' Young's moduli average about 14% under the measured ones, so the speeds are probably a little low.", "longitudinal_and_transverse_speeds_km_per_s": [2.71, 1.5], "at_300_k_w_per_m_k": 0.33, "at_high_temperature_w_per_m_k": 0.34}, "thermodynamics": {"method": "Our harmonic sums over the same r²SCAN+rVV10 modes of our DFT code, at constant volume.", "known_error": "They weren't checked against measurements. They leave out anharmonicity, expansion, the glass transition and the configurational entropy.", "heat_capacity_j_per_g_k": {"100 K": 0.208, "150 K": 0.243, "200 K": 0.259, "250 K": 0.268, "300 K": 0.273, "400 K": 0.278, "500 K": 0.28, "600 K": 0.282}, "vibrational_entropy_at_300_k_j_per_k_and_mole_of_atoms": 42.0, "zero_point_energy_mev_per_atom": 24.6}, "vibrations": {"method": "Our sums over the same harmonic r²SCAN+rVV10 modes and Allen–Feldman diffusivities of our DFT code, with the cells pooled. A participation ratio is 1 where all atoms share a mode's energy equally.", "known_error": "They weren't checked against measurements. In four cells of various glasses, VASP's wavenumbers agreed within about 5 cm⁻¹ (root mean square). So small a cell describes the lowest band poorly, and overstates a localised mode's participation ratio.", "columns": ["per cent of the modes", "their mean diffusivity in mm²/s", "per cent of the conductivity at 300 K", "their mean participation ratio at Γ", "per cent of the infrared intensity at Γ, by the Born charges of cells 1 and 2"], "by_wavenumber_per_cm": {"0 to 20": [1.5, 0.707, 8.5, 0.3, 0.2], "20 to 40": [7.8, 0.331, 21.2, 0.44, 1.6], "40 to 60": [11.5, 0.239, 22.6, 0.45, 3.1], "60 to 80": [12.4, 0.181, 18.4, 0.48, 5.5], "80 to 100": [11.1, 0.133, 12.0, 0.45, 6.3], "100 to 120": [7.4, 0.087, 5.2, 0.34, 6.6], "120 to 140": [5.2, 0.057, 2.4, 0.25, 8.1], "140 to 160": [6.3, 0.048, 2.4, 0.22, 11.1], "160 to 180": [6.7, 0.044, 2.3, 0.21, 12.3], "180 to 200": [6.6, 0.035, 1.8, 0.19, 12.7], "200 to 220": [6.2, 0.026, 1.2, 0.14, 9.0], "220 to 240": [5.9, 0.021, 0.9, 0.12, 10.7], "240 to 260": [5.4, 0.015, 0.6, 0.1, 6.5], "260 to 280": [3.8, 0.011, 0.3, 0.09, 4.4], "280 to 300": [2.0, 0.005, 0.1, 0.05, 1.8], "300 to 320": [0.2, 0.0, 0.0, 0.03, 0.2]}}, "run_times": ["r²SCAN+rVV10 relaxation, perturbation theory with a field and Allen–Feldman sums in our DFT code, 2 runs (100 atoms): 903 to 954 s each on 16 vCPUs (AMD EPYC).", "r²SCAN+rVV10 relaxation, perturbation theory and Allen–Feldman sums in our DFT code, 4 runs (100 atoms): 854 to 922 s each on 16 vCPUs (AMD EPYC)."]}